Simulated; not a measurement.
{"formula": "Ag5Sb", "space_group": "P-62m", "property": "orbital make-up of the electronic states", "method": {"name": "r²SCAN, with Löwdin's projections of the states", "program": "our DFT code", "known_error": "In our tests on 61 crystals, our DFT code and VASP agreed within 0.05 eV on a centre and 1 point on a share nine times in ten, but another choice of orbitals often changes a share by 10 to 60% of itself, and typically moves a centre by 0.1 eV, or by 0.3 for an early metal's d and 0.7 for a metal's p."}, "notes": ["Our DFT code projects the states on free atoms' orbitals, made orthogonal by Löwdin's method, and our own script averages over energy, so counts and shares are approximate.", "A shell's centre is the mean energy of the middle 80% of its filled states, over all its element's atoms, and its marks are the means around their 10% and 90% points. Its count includes its share of the bonds, so a formally empty shell has one too.", "Energies are from the Fermi level, and states are counted down to −12 eV, or −17 for Sb 5s and Sb 5p. A shell may have gaps between its marks, so its centre is a mean and needn't be a level. Weight in a distant band can pull a mark far out, and the centre too.", "Densities of states are of both spins, and are converged to about 5%, except beside narrow peaks and in dips. Those at the Fermi level are averaged over about 0.1 eV, so beside a steep edge they take in its tail.", "These states are calculated without spin–orbit coupling, which would split Sb 5p."], "caution": "Some of these results are doubtful; see the notes after them.", "values": {"filled_shells": {"Ag 4d": {"electrons_per_atom": 9.9, "centre_eV": -4.8, "lower_mark_eV": -6.1, "upper_mark_eV": -3.6}, "Sb 5s": {"electrons_per_atom": 1.8, "centre_eV": -9.46, "lower_mark_eV": -10.8, "upper_mark_eV": -2.4}, "Sb 5p": {"electrons_per_atom": 3.9, "centre_eV": -3.53, "lower_mark_eV": -6.5, "upper_mark_eV": -0.5}}, "states_at_the_fermi_level_per_eV_per_atom": 0.32, "mean_states_per_eV_per_atom_in_ranges_from_the_fermi_level": {"−1.5 to 0 eV": 0.31, "−0.3 to 0 eV": 0.37, "0 to 0.3 eV": 0.28, "0 to 1.5 eV": 0.23}, "shares_at_the_fermi_level_percent": {"Sb 5p": 36, "Ag 4d": 13, "Sb 5s": 4, "the rest": 47}, "states_at_the_fermi_level_per_eV_per_atom_of_its_element": {"Ag 4d": 0.052, "Sb 5s": 0.068, "Sb 5p": 0.7}}, "structure": {"cell": {"a": 5.219, "c": 4.74}, "sites": [["Ag", "2c", "1/3", "2/3", 0], ["Ag", "3g", 0.3435, 0, 0.5], ["Sb", "1a", 0, 0, 0]], "relaxed_in": "r²SCAN", "starting_structure": "a calculated one from the Alexandria database"}, "ground_state": {"method": "r²SCAN", "program": "our DFT code", "energy_above_hull_meV_per_atom": 44, "magnetic_order": "none"}, "notes_on_the_results": {"notes": ["Within 1.5 eV of the Fermi level the density of states, per eV and atom and averaged over about 0.1 eV, is highest (0.41) at −0.40 eV. Within 1.5 eV of the Fermi level it is lowest (0.15) at +0.60 eV.", "The rest of the states lies in shells that aren't named, such as most elements' outer s, or in no orbital, as between the atoms. At the Fermi level it is so large that the named shells are a poor description. Most metals' empty p shells aren't projected on, so their neighbours' counts and shares take in part of that weight.", "The remaining notes are on the crystal's structure and ground state.", "Another structure of this formula, one from Alexandria in space group Cmmm, lies 6 meV per atom below the crystal."]}, "run_times": {"this_property": ["Our DFT code, r²SCAN single point with density of states (6 atoms, 8×8×8 k-mesh, 3,150-point k-mesh for the density of states): 52 s on 4 vCPUs (AMD EPYC)."]}}